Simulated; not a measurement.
{"formula": "Rb2CaCuF6", "space_group": "P4/mmm", "property": "magnetic ground state among collinear orders", "method": {"name": "r²SCAN+U (U = 3 eV on Cu)", "program": "dft", "known_error": "It can choose the wrong order, or give one to a crystal that really has none, and on three antiferromagnets of divalent Cu in our tests, r²SCAN with a U made the strongest coupling 1.3 to 1.9 times the measured one. Its competing phases and elements may have used any of our builds. Put on one zero, their energies agreed within 0.13 meV per atom in nine of ten, but about one magnetic run in fifty ended in another state."}, "notes": ["The moments are spins alone, and a site's is that within a sphere whose radius is about 0.4 of its atom's shortest bond.", "A label such as F3 counts that element's sites, in the structure's order.", "In our tests on five chlorides and bromides, the gap in r²SCAN with a U was up to 1.5 eV too narrow. We have tested no fluoride, whose gap may be several eV too narrow."], "caution": "Some of these results are doubtful; see the notes after them.", "values": {"magnetic_order": "antiferromagnetic", "kind_of_order_is_decided_in_this_method": false, "net_moment_μB_per_formula_unit": 0.0, "site_moments_μB": {"Cu": [0.83, -0.83], "F3": [0.04, -0.04]}, "list_of_orders": [{"order": "the ground state's order (spins opposed in all of the Cu–Cu pairs at 4.46 Å and half at 5.90 Å)", "energy_meV_per_magnetic_atom": -0.4}, {"order": "spins opposed in none of the Cu–Cu pairs at 4.46 Å and half at 5.90 Å", "energy_meV_per_magnetic_atom": -0.3}, {"order": "spins opposed in all of the Cu–Cu pairs at 4.46 Å and none at 5.90 Å", "energy_meV_per_magnetic_atom": -0.1}, {"order": "spins opposed in all of the Cu–Cu pairs at 4.46 Å and all at 5.90 Å", "energy_meV_per_magnetic_atom": -0.1}, {"order": "parallel spins", "energy_meV_per_magnetic_atom": 0}]}, "structure": {"cell": {"a": 5.903, "c": 4.46}, "sites": [["Rb", "2e", 0, 0.5, 0.5], ["Ca", "1a", 0, 0, 0], ["Cu", "1c", 0.5, 0.5, 0], ["F", "1b", 0, 0, 0.5], ["F", "1d", 0.5, 0.5, 0.5], ["F", "4j", 0.2661, 0.2661, 0]], "relaxed_in": "r²SCAN+U (U = 3 eV on Cu)", "starting_structure": "a calculated one, made by putting other elements into a structure from the Materials Project or the Crystallography Open Database and relaxing it with the learned potential PET-OMat"}, "ground_state": {"method": "r²SCAN+U", "program": "dft", "energy_above_hull_meV_per_atom": 21}, "notes_on_the_results": {"notes": ["By their coarse meshes of k-points, the list's energies can be several meV off.", "The lowest orders that were compared lie within 1 meV per magnetic atom of each other, so in this method the crystal would order only below about 10 K, if at all, unless other pairs of spins couple more strongly.", "The magnetic order is undecided, since the lowest states are too close to rank with confidence. One of them has a net moment of 1.0 μB per formula unit, and the values are for another. Spins are opposed in all of the Cu–Cu pairs at 4.46 Å and in half at 5.90 Å. The spins form alternating (101) layers, 3.6 Å apart. The pairs that F bridges at over 140° are Cu–F–Cu at 4.46 Å (180°), all opposed.", "This is the lowest state found from seven collinear starts. The list's distances and energies, per Cu, are from rougher runs with fewer k-points, on the structure relaxed from parallel spins. With the full k-points, and relaxed only where that promised a gain, this state lies 0.4 meV per Cu below parallel spins. Relaxing this order promised next to no gain, so its structure is the one to which the parallel start relaxed. The gap depends on the order: in r²SCAN+U and on the same k-points, another state, with a net moment of 1.0 μB per formula unit, has a gap that is 0.32 eV narrower. The list leaves out further states, from 0.0 up.", "The electrons with a U may settle in several states, and this is the lowest that a search found in this cell."]}}